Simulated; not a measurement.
{"property": "core-level binding energies and their shifts (XPS)", "surface": "bare TiN(100)", "species": "PCl3 (phosphorus trichloride), after a reaction on the surface. It is split into Cl2P (bonded to the surface's Ti) and Cl (bonded to the surface's Ti). Within the adsorbate 1 P–Cl bond opened.", "structure_from": "r²SCAN+rVV10 in our DFT code relaxed it, after a search with a learned potential. That search was for the whole adsorbate and met this product on the way, so other products may lie lower, and the barrier to it wasn't calculated. In that functional it lies at -3.44 eV from the clean slab and the free adsorbate.", "series": ["Core levels of the products of the adsorption of the compounds MCl3 on bare TiN(100), changing the central atom M", "Core levels of the products of the adsorption of PCl3 on the metals, nitrides and oxides that meet in selective deposition, changing the surface"], "slab": "The slab was cut from the bulk crystal, with 4 atomic layers. The lowest 2 are held at the bulk's places. Here its cell has 52 Ti, 52 N, P and 3 Cl in all, on 1.16 nm², which makes 0.86 of the added species per nm².", "definition": "A binding energy is the energy that takes one electron out of that atom's core shell, with the other electrons relaxed and the nuclei held, as in the main line of an X-ray photoelectron spectrum (XPS). It counts from the Fermi level. For a shift from a gas, the clean face's work function is added. A shift is this line less the other, so that a positive one is a higher binding energy. Its initial-state part is the change in the depth of the shell's Kohn–Sham level without a hole, and its final-state part is the rest, which is negative where the hole is better screened. Satellites, multiplets and vibrations are left out.", "method": "Plane-wave PAW DFT in VASP 6.6.1, in r²SCAN, RPBE and PBEsol, all on that one structure, with a cutoff of 450 eV, real-space projectors, Gaussian smearing of 0.15 eV, a Γ-centred 3×3 mesh, and the Coulomb kernel cut off across the vacuum. The PAW files are Ti_sv, N_GW, P_GW and Cl_GW. Each energy is the difference of two self-consistent total energies, with and without the hole (ΔSCF). The hole is spherical and has no spin, and the rest of the core is frozen. The runs have no spin. The electron goes to the Fermi level. Our own classical correction, for a charge and its mirror image with the calculated dipole, takes out the repulsion of the hole's periodic images. Charges are Bader's, from critic2, and count the hole's own. They're only a rough guide to a shift, since a hole makes its atom's basin swell, and the border between two atoms of one element moves easily. So a species' gain of Bader electrons overstates what the hole draws from the slab, most of all where its atom is bonded to the surface. A bond here is a distance within about 0.4 Å of the sum of two covalent radii.", "scale": "The calculation gives only differences, so each functional is made to match one measured line of each element, which no shift depends on: P 2p3/2 at 137.04 eV in PH3 gas (our estimate from the 136.87 eV of Perry et al., 1974, on a later calibration); Cl 2p3/2 at 207.39 eV in HCl gas (as given by Beach, 1985); Ti 2p3/2 at 453.8 eV from the Fermi level in titanium (as given by the X-Ray Data Booklet); N 1s at 405.52 eV in NH3 gas (as given by Jana and Herbert, 2023).", "known_errors": "Our lab check was on faces of metals, clean and with atoms or small molecules. r²SCAN missed 19 measured shifts of the substrate's own top atoms by 0.07 eV on average, or 20% of their mean size (RPBE by 0.06 eV and PBEsol by 0.06 eV), and by 0.1 at most, and had the right sign in 15 of the 15 of 0.2 eV or more. It missed 34 binding energies by 0.20 eV on average, or 0.05% (RPBE by 0.26 eV and PBEsol by 0.27 eV), and by 0.7 at most. In a change of those from one species or surface to another it missed by 0.29 eV, or 23% of the changes' mean size. That met our own marks. It had no case like this one, with such a species on this sort of substrate, so these values' errors may be larger. The scale of Ti is set in a metallic crystal, and carries over to other materials less well. On such scales r²SCAN's binding energies of gases were off from measurements by -0.1 to +0.1 eV for Sn, -1.2 to -0.3 eV for Ti, -1.1 to -0.3 eV for Cr, +0.3 to +0.4 eV for Fe and +0.2 to +0.9 eV for Co (at most 0.3%), and no other element was tested. A distance between such a line and another element's has that error too, and shifts between like compounds should be surer. On the molecules by which we chose the PAW files, r²SCAN's shifts differed on average from those of all-electron PySCF, whose whole core relaxes, by 0.25 eV for P (7%; 6 molecules; 0.10 eV in the final-state part alone), 0.09 eV for Cl (3%; 7 molecules; 0.03 eV in the final-state part alone), 0.09 eV for Ti (3%; 3 molecules; 0.10 eV in the final-state part alone) and 0.04 eV for N (1%; 8 molecules; 0.02 eV in the final-state part alone). In tests on Al, Cu or Ru, a line moved by 0.02 eV on average and 0.07 at most with the holes twice as far apart, at the same coverage (6 holes, in PBEsol); by 0.01 eV on average and 0.02 at most with a finer k-mesh (6 holes, in PBEsol); by 0.04 eV on average and 0.14 at most with a cutoff of 600 eV and exact projectors (6 holes, in r²SCAN). At the top of a tall species the holes' distance moved one by 0.11 eV. No thicker slab of a metal was tested. No shift of a surface species from a free molecule was checked against measurements, and such a one also has the error of the face's vacuum level. The lines are for this coverage, and include the field of the species in the other cells. In three PBEsol tests outside metals, a quarter of the coverage moved a line by 0.14 to 0.37 eV, or 14 to 27% of the species' change to the vacuum level. A line also depends on its structure: bonds 0.02 Å shorter moved one molecule's Hf 4f by 0.22 eV.", "substrate": {"about": "Its own lines are of a hole in a supercell of 128 atoms of the bulk crystal, at the slab's calculated lattice. The scales' crystals have lattices of their own, so even a pure metal's line can differ a little from the one that sets its scale.", "binding_energy_eV": {"Ti 2p3/2": {"r²SCAN": 454.73, "RPBE": 454.75, "PBEsol": 454.76}, "N 1s": {"r²SCAN": 397.22, "RPBE": 397.22, "PBEsol": 397.43}}, "clean_face's_work_function_eV": {"r²SCAN": 2.71, "RPBE": 2.63, "PBEsol": 2.91}, "work_function_with_the_species_in_r²SCAN_eV": 4.21}, "lines": [{"line": "P 2p3/2", "atom": "P1", "which_is": "P in Cl2P, bonded to 2 Cl, and to Ti of the surface", "atoms_like_it_with_itself": 1, "bond_lengths_ang": {"Cl": [2.16, 2.19], "surface Ti": [2.63]}, "height_over_the_clean_face's_outermost_heavy_atom_ang": 2.5, "binding_energy_eV": {"r²SCAN": 130.23, "RPBE": 130.17, "PBEsol": 130.26}, "shifts": [{"from": "free PCl3's P bonded to 3 Cl", "eV": {"r²SCAN": -6.92, "RPBE": -6.83, "PBEsol": -6.56}, "initial-state_part_in_r²SCAN_eV": -3.36, "final-state_part_in_r²SCAN_eV": -3.56}], "in_r²SCAN": {"bader_charge_without_and_with_the_hole_e": [0.49, 0.09], "species'_gain_of_bader_electrons_with_the_hole": 1.04, "correction_for_the_hole's_images_already_included_eV": 0.0}}, {"line": "Cl 2p3/2", "atom": "Cl2", "which_is": "Cl, bonded to Ti of the surface", "atoms_like_it_with_itself": 1, "bond_lengths_ang": {"surface Ti": [2.35]}, "height_over_the_clean_face's_outermost_heavy_atom_ang": 2.4, "binding_energy_eV": {"r²SCAN": 198.02, "RPBE": 198.0, "PBEsol": 198.0}, "shifts": [{"from": "free PCl3's Cl bonded to P", "eV": {"r²SCAN": -5.66, "RPBE": -5.67, "PBEsol": -5.48}, "initial-state_part_in_r²SCAN_eV": -3.4, "final-state_part_in_r²SCAN_eV": -2.26}], "in_r²SCAN": {"bader_charge_without_and_with_the_hole_e": [-0.68, -0.01], "species'_gain_of_bader_electrons_with_the_hole": 0.45, "correction_for_the_hole's_images_already_included_eV": -0.04}}, {"line": "Cl 2p3/2", "atom": "Cl3", "which_is": "Cl in Cl2P, bonded to P, and to Ti of the surface", "atoms_like_it_with_itself": 2, "bond_lengths_ang": {"P": [2.19], "surface Ti": [2.66]}, "height_over_the_clean_face's_outermost_heavy_atom_ang": 2.5, "binding_energy_eV": {"r²SCAN": 199.59, "RPBE": 199.51, "PBEsol": 199.5}, "shifts": [{"from": "free PCl3's Cl bonded to P", "eV": {"r²SCAN": -4.1, "RPBE": -4.16, "PBEsol": -3.97}, "initial-state_part_in_r²SCAN_eV": -1.52, "final-state_part_in_r²SCAN_eV": -2.58}], "in_r²SCAN": {"bader_charge_without_and_with_the_hole_e": [-0.57, -0.02], "species'_gain_of_bader_electrons_with_the_hole": 0.69, "range_of_the_like_atoms'_initial-state_shifts_from_this_one_eV": [0.0, 0.13], "correction_for_the_hole's_images_already_included_eV": -0.02}}, {"line": "Ti 2p3/2", "atom": "Ti4", "which_is": "surface Ti bonded to 5 N, and to P of the species", "atoms_like_it_with_itself": 1, "bond_lengths_ang": {"N": [2.1, 2.11, 2.12, 2.12, 2.14], "species P": [2.63]}, "height_over_the_clean_face's_outermost_heavy_atom_ang": -0.1, "binding_energy_eV": {"r²SCAN": 454.78, "RPBE": 454.75, "PBEsol": 454.73}, "shifts": [{"from": "the substrate's own line", "eV": {"r²SCAN": 0.05, "RPBE": -0.01, "PBEsol": -0.03}, "initial-state_part_in_r²SCAN_eV": 0.03, "final-state_part_in_r²SCAN_eV": 0.02}], "in_r²SCAN": {"bader_charge_without_and_with_the_hole_e": [1.82, 1.45], "correction_for_the_hole's_images_already_included_eV": 0.0}}, {"line": "Ti 2p3/2", "atom": "Ti5", "which_is": "surface Ti bonded to 5 N, and to Cl of the species", "atoms_like_it_with_itself": 3, "bond_lengths_ang": {"N": [2.05, 2.11, 2.11, 2.12, 2.12], "species Cl": [2.67]}, "height_over_the_clean_face's_outermost_heavy_atom_ang": -0.1, "binding_energy_eV": {"r²SCAN": 454.94, "RPBE": 454.93, "PBEsol": 454.93}, "shifts": [{"from": "the substrate's own line", "eV": {"r²SCAN": 0.22, "RPBE": 0.18, "PBEsol": 0.17}, "initial-state_part_in_r²SCAN_eV": 0.32, "final-state_part_in_r²SCAN_eV": -0.1}], "in_r²SCAN": {"bader_charge_without_and_with_the_hole_e": [1.87, 1.49], "range_of_the_like_atoms'_initial-state_shifts_from_this_one_eV": [-0.01, 0.31], "correction_for_the_hole's_images_already_included_eV": 0.0}}], "agreement_of_the_functionals": {"shifts_whose_sign_they_agree_on": 4, "shifts_whose_sign_they_disagree_on": 0, "other_shifts_within_0.1_eV_of_zero_in_one_or_more": 1, "their_mean_span": "0.17 eV, or 5% of the shifts' mean size"}, "clean_face's_top_atoms'_binding_energies_in_r²SCAN_eV": ["Ti bonded to 5 N, 0.2 Å deep: 454.80", "Ti bonded to 6 N, 2.2 Å deep: 454.55"], "structure": {"about": "In Å, with z along the outward normal. The atoms with lines are numbered, and the rest of the species and the slab's nearest atoms follow.", "cell_ang": [[10.77, 0.0, 0.0], [0.0, 10.77, 0.0], [0.0, 0.0, 19.0]], "atoms": ["P1 0.00 0.00 0.00", "Cl2 -1.58 -2.89 -0.11", "Cl3 1.34 1.73 -0.01", "Ti4 0.12 -0.44 -2.59", "Ti5 -2.37 1.23 -2.62", "Cl -1.89 1.04 0.00", "N -2.36 1.22 -4.67", "N 0.12 -0.44 -4.69", "N -2.78 3.30 -2.55", "N -0.30 1.65 -2.65", "N 0.55 -2.51 -2.58", "N 2.20 -0.03 -2.58", "N -4.44 0.80 -2.55", "N -1.96 -0.85 -2.61", "Ti -1.54 -2.92 -2.46", "Ti 1.77 2.05 -2.61", "Ti -2.78 3.28 -4.70", "Ti -4.42 0.81 -4.69", "Ti -1.93 -0.86 -4.69", "Ti -0.29 1.61 -4.70", "Ti 0.50 -2.49 -4.70", "Ti 2.17 -0.02 -4.69", "Ti -0.71 3.70 -2.70", "Ti -4.85 2.87 -2.69", "Ti 2.61 -2.10 -2.69", "Ti -4.02 -1.27 -2.68", "N -3.63 -3.34 -2.59", "N -1.12 5.77 -2.59", "N 1.36 4.13 -2.56"]}, "run_times": ["the ground state of a slab in VASP, in PBEsol and then RPBE and then r²SCAN (108 atoms): 1,684 s on 16 vCPUs (AMD EPYC).", "a core hole of a slab in VASP, in PBEsol and then RPBE and then r²SCAN, 5 runs (108 atoms): 2,645 to 3,388 s each on 16 vCPUs (AMD EPYC, Intel Xeon)."]}